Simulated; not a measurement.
{"material": "amorphous SiO₂/largely crystalline HfO₂ with an oxide layer of 50% Pa and 50% Ti, at 3.6×10¹⁴ cations/cm²", "family": "thinner and thicker dipole layers between amorphous silica and largely crystalline hafnia", "design": {"dopant": "Pa", "codopant": "Ti", "share": 50, "cations": 4}, "added_cations_1e14_per_cm2": {"Pa": 1.81, "Ti": 1.81}, "method": "Learned potentials made this structure. NEP89 quenched the two films, and PET-MAD relaxed them, and then, with every mass set to 25 u, melted the middle of the stack at 5000 K, held it at 3200 K for 4.5 ps, cooled it to 1400 K in 9 ps and then to 100 K, and relaxed it. r²SCAN at 500 eV (PAW, Γ point, dipole correction) then relaxed it for up to 12 steps, towards 0.12 eV/Å. Atoms tagged 0 stayed where the potentials put them, and those tagged 2 moved as one body. The undoped stacks' and crystalline oxides' values were calculated beforehand in the DFT code, with the same PAW files. A threshold shift is the vacuum step of a blank, which is the same stack with a layer of HfO₂, less this stack's. The blank's layer has as many cations as this one. What HSE06 adds to the blank is taken from a blank with eight. No cell was tested for whether bonds still join the silica to the hafnia.", "check_against_measurements": "At this dose the method failed its check. With La, Al and Y, mean shifts from the blank were 0.165 V off, where predicting no shift gives 0.166, though the three came out in the measured order. From the stack with no layer, which wasn't the check's zero, they were 0.05 V off. The measured values were interpolated or scaled from other doses, and the other elements and quantities are unchecked at this one. No measured shift was compared for Pa. Measured with Ti alone, in other stacks: about +0.25 V for 1 nm of its oxide (Maeng et al., Applied Physics Letters 96, 082905, 2010).", "limits": "There is no silicon channel, gate metal or fixed charge, and the layer was put at the interface by hand. The potentials have no explicit long-range electrostatics. PET-MAD's energies favour large dipoles more than r²SCAN's do, so it probably exaggerates differences between layers. The slab's free faces can set its gap. The melt's height is fixed by an assumed volume for each oxide, which the added thickness mostly repeats.", "note": "This is one small glass. Its step scatters from glass to glass by 0.6 to 1.2 V, depending on the layer, so only the mean of many is a prediction. A state's shares are as the DFT code divides it among the atoms, and another division would give other shares.", "zero_of_the_shifts": "The blank only adds HfO₂ to HfO₂, which should shift nothing, yet its vacuum step lies 0.21 ± 0.05 V from that of the stack with no layer, for an unknown cause. So the zero of these shifts is unsure by about that much, and those from the blank were mostly more negative than the measured ones. This layer's mean shift is negative from the blank and positive from the stack with no layer, so the calculation doesn't show which way it moves a threshold.", "threshold_shift_of_all_cells_V": {"mean": -0.113, "standard_error": 0.058, "cells": 128, "mean_from_the_stack_with_no_layer": 0.1}, "r2SCAN": {"vacuum_step_hafnia_less_silica_eV": -0.801, "slab_gap_eV": 2.589, "highest_filled_state_shares": {"O": 0.95, "Si": 0.0, "Hf": 0.05, "Pa": 0.0, "Ti": 0.0}, "lowest_empty_state_shares": {"O": 0.12, "Si": 0.0, "Hf": 0.02, "Pa": 0.85, "Ti": 0.0}, "threshold_shift_V": -0.59, "largest_force_left_eV_per_angstrom": 0.11, "dopants": {"Pa": {"effective_coordination_number": 5.27, "oxygen_bond_angstrom": 2.173, "share_of_its_oxygens_on_Si": 0.42, "share_of_its_oxygens_on_Hf": 0.58}, "Ti": {"effective_coordination_number": 3.99, "oxygen_bond_angstrom": 1.874, "share_of_its_oxygens_on_Si": 0.11, "share_of_its_oxygens_on_Hf": 0.78}}, "Si_O_Si_bridges": 42, "oxygens_on_one_Si": 12, "O_O_bonds": 0}, "structure_from_the_learned_potentials": {"cell_angstrom": [10.5, 10.5, 29.0], "elements": "O O O O O O O O O O Si O O Si O Si O Si Si Si O O Si O Si Si O O O O O O O O O Si Si Si Si O O O O Si Si Si Si O O O O O O Si O Si Si Si O Si Si O O O Si O O O O O O O O O Hf O O Hf O O O O Hf Hf O Hf Hf O O O O O O O Hf Hf Hf O O O Hf O O O O Hf O O O O O Hf Hf O O O O Hf O O O Hf Hf O O Hf Hf O O O Hf O Hf O O Hf Hf O Hf O Hf O O O O Pa Pa O O O O O O Ti Ti O O", "tags": "1111110101100110011011001100011111101000000011001010110101000101010000002122121222221111211211111221122111122212122222112121221122222111112122111111111111111", "positions_angstrom": [[2.59, 5.335, 12.494], [4.946, 4.454, 12.429], [9.788, 9.927, 11.364], [1.444, 0.622, 10.437], [9.792, 5.28, 11.69], [0.736, 4.524, 13.914], [4.453, 9.65, 7.244], [0.766, 2.539, 12.127], [8.537, 1.467, 6.796], [8.037, 7.072, 10.913], [3.586, 4.477, 11.542], [7.376, 3.233, 5.482], [0.946, 4.693, 7.484], [5.341, 10.369, 14.997], [5.906, 10.465, 10.982], [6.876, 3.673, 9.406], [5.668, 2.308, 7.008], [6.548, 10.254, 12.435], [1.676, 2.232, 10.849], [7.638, 4.477, 6.524], [7.577, 4.615, 10.481], [6.949, 2.123, 9.91], [7.037, 1.801, 6.268], [3.736, 7.984, 9.303], [9.746, 4.96, 13.276], [0.05, 10.338, 10.009], [4.227, 7.091, 6.896], [0.634, 2.072, 7.076], [2.06, 8.692, 7.378], [9.181, 8.909, 13.822], [3.059, 4.618, 15.164], [3.658, 5.455, 10.237], [6.816, 8.658, 12.663], [3.146, 2.942, 11.261], [8.989, 3.611, 13.802], [10.15, 5.696, 7.508], [6.78, 7.226, 11.927], [1.544, 3.213, 7.814], [5.978, 0.838, 9.655], [6.539, 0.26, 5.891], [0.088, 8.867, 9.21], [5.784, 6.479, 8.873], [7.687, 3.846, 8.022], [4.573, 2.698, 8.133], [5.533, 5.293, 13.714], [4.576, 6.745, 9.92], [0.469, 8.68, 7.628], [9.09, 5.178, 6.383], [5.314, 7.173, 11.275], [5.279, 3.87, 9.048], [10.043, 4.984, 16.32], [10.352, 9.984, 6.852], [2.52, 2.075, 14.817], [9.398, 10.231, 12.904], [9.738, 0.863, 8.983], [2.166, 5.333, 14.029], [5.798, 6.813, 7.266], [8.797, 5.699, 10.461], [4.536, 1.378, 9.089], [9.944, 0.983, 7.382], [3.575, 8.362, 7.714], [6.851, 6.071, 13.092], [6.461, 5.6, 6.437], [4.7, 7.638, 17.304], [6.073, 9.755, 7.107], [6.996, 6.251, 15.961], [9.519, 5.755, 9.001], [6.605, 8.215, 6.955], [3.15, 3.108, 7.473], [6.627, 10.364, 8.523], [1.504, 2.949, 9.401], [10.481, 7.232, 7.111], [4.546, 1.356, 21.7], [2.187, 7.622, 16.881], [1.044, 8.077, 23.09], [1.041, 9.331, 21.507], [6.336, 5.218, 19.854], [6.293, 5.492, 21.989], [9.22, 6.161, 14.215], [1.046, 6.606, 21.702], [6.292, 4.118, 23.46], [8.04, 9.333, 21.507], [9.793, 5.494, 21.99], [4.546, 2.825, 23.091], [4.432, 0.079, 17.884], [9.727, 1.235, 17.796], [3.061, 6.53, 18.358], [9.909, 2.822, 18.979], [8.043, 6.608, 21.7], [7.89, 7.97, 17.759], [1.295, 5.548, 17.932], [1.047, 4.08, 21.51], [6.308, 0.066, 19.718], [2.964, 0.146, 19.882], [3.691, 7.758, 15.532], [0.92, 4.194, 19.417], [0.612, 2.281, 14.203], [2.795, 1.678, 23.517], [2.793, 4.119, 23.468], [9.719, 5.146, 19.924], [8.015, 3.886, 19.394], [9.789, 1.679, 23.517], [2.795, 6.929, 23.518], [4.632, 5.243, 17.976], [4.255, 2.614, 17.523], [4.13, 2.944, 15.543], [5.806, 4.087, 14.816], [6.293, 9.369, 23.465], [8.044, 1.361, 21.691], [4.544, 6.608, 21.698], [1.214, 0.823, 17.681], [9.791, 0.243, 21.99], [4.48, 3.836, 19.381], [6.292, 6.927, 23.516], [9.793, 6.929, 23.516], [4.55, 9.332, 21.505], [4.541, 4.08, 21.509], [2.793, 0.243, 21.99], [4.638, 6.532, 14.274], [7.877, 0.16, 17.622], [1.043, 1.356, 21.707], [4.522, 9.202, 19.423], [4.545, 8.077, 23.089], [9.53, 0.019, 19.586], [2.794, 9.37, 23.458], [8.044, 2.827, 23.086], [6.163, 1.268, 17.905], [6.176, 2.681, 19.395], [8.044, 4.085, 21.504], [6.298, 1.676, 23.514], [8.043, 8.078, 23.091], [9.792, 4.121, 23.461], [6.296, 0.24, 21.989], [2.828, 5.175, 19.916], [10.087, 7.86, 16.383], [6.42, 6.568, 18.121], [7.913, 9.346, 19.261], [6.482, 9.304, 15.411], [1.044, 2.829, 23.094], [7.756, 2.67, 17.442], [2.794, 5.491, 21.994], [9.788, 9.37, 23.462], [7.914, 5.142, 17.896], [3.901, 9.636, 15.156], [5.419, 0.283, 13.437], [8.283, 4.161, 15.891], [8.14, 7.872, 15.301], [0.006, 0.524, 13.716], [5.542, 1.3, 15.774], [3.086, 7.917, 19.645], [9.946, 2.211, 15.948], [1.816, 6.8, 14.636], [2.556, 2.776, 19.307], [0.683, 6.554, 16.303], [2.81, 1.145, 18.401], [6.173, 7.991, 19.569], [7.947, 0.485, 12.765]]}, "structure_after_r2SCAN": {"cell_angstrom": [10.5, 10.5, 29.0], "elements": "O O O O O O O O O O Si O O Si O Si O Si Si Si O O Si O Si Si O O O O O O O O O Si Si Si Si O O O O Si Si Si Si O O O O O O Si O Si Si Si O Si Si O O O Si O O O O O O O O O Hf O O Hf O O O O Hf Hf O Hf Hf O O O O O O O Hf Hf Hf O O O Hf O O O O Hf O O O O O Hf Hf O O O O Hf O O O Hf Hf O O Hf Hf O O O Hf O Hf O O Hf Hf O Hf O Hf O O O O Pa Pa O O O O O O Ti Ti O O", "tags": "1111110101100110011011001100011111101000000011001010110101000101010000002122121222221111211211111221122111122212122222112121221122222111112122111111111111111", "positions_angstrom": [[2.411, 5.246, 12.331], [4.851, 4.499, 12.399], [9.718, 9.913, 11.369], [1.379, 0.632, 10.496], [9.741, 5.454, 11.703], [0.594, 4.663, 13.965], [4.453, 9.65, 7.244], [0.686, 2.655, 12.098], [8.537, 1.467, 6.796], [7.95, 7.129, 10.858], [3.522, 4.448, 11.472], [7.376, 3.233, 5.482], [0.946, 4.693, 7.484], [5.083, 10.483, 14.891], [5.862, 10.415, 10.937], [6.876, 3.673, 9.406], [5.668, 2.308, 7.008], [6.456, 10.282, 12.411], [1.622, 2.245, 10.861], [7.638, 4.477, 6.524], [7.577, 4.63, 10.473], [6.948, 2.123, 9.918], [7.037, 1.801, 6.268], [3.736, 7.984, 9.303], [9.635, 5.179, 13.293], [0.011, 10.329, 10.026], [4.227, 7.091, 6.896], [0.634, 2.072, 7.076], [2.06, 8.692, 7.378], [8.997, 9.081, 13.92], [2.953, 4.814, 15.031], [3.636, 5.432, 10.174], [6.736, 8.686, 12.68], [3.122, 2.89, 11.256], [8.836, 3.827, 13.72], [10.15, 5.696, 7.508], [6.718, 7.264, 11.91], [1.544, 3.213, 7.814], [5.978, 0.838, 9.655], [6.539, 0.26, 5.891], [0.088, 8.867, 9.21], [5.784, 6.479, 8.873], [7.687, 3.846, 8.022], [4.573, 2.698, 8.133], [5.418, 5.389, 13.658], [4.555, 6.729, 9.901], [0.469, 8.68, 7.628], [9.09, 5.178, 6.383], [5.253, 7.179, 11.269], [5.279, 3.87, 9.048], [9.534, 5.082, 16.273], [10.352, 9.984, 6.852], [2.177, 2.279, 14.872], [9.28, 10.292, 12.884], [9.738, 0.863, 8.983], [2.045, 5.441, 13.859], [5.798, 6.813, 7.266], [8.753, 5.761, 10.442], [4.536, 1.378, 9.089], [9.944, 0.983, 7.382], [3.575, 8.362, 7.714], [6.807, 6.083, 13.052], [6.461, 5.6, 6.437], [4.345, 7.652, 17.022], [6.073, 9.755, 7.107], [6.751, 6.405, 15.784], [9.519, 5.755, 9.001], [6.605, 8.215, 6.955], [3.15, 3.108, 7.473], [6.627, 10.364, 8.523], [1.504, 2.949, 9.401], [10.481, 7.232, 7.111], [4.083, 1.542, 21.573], [1.844, 7.637, 16.536], [0.58, 8.263, 22.963], [0.578, 9.517, 21.38], [5.918, 5.411, 19.731], [5.829, 5.679, 21.862], [9.303, 6.448, 14.23], [0.583, 6.792, 21.575], [5.829, 4.304, 23.333], [7.576, 9.519, 21.38], [9.33, 5.68, 21.863], [4.082, 3.012, 22.964], [3.989, 0.213, 17.768], [9.27, 1.356, 17.77], [2.655, 6.647, 18.089], [9.51, 2.98, 18.903], [7.58, 6.795, 21.573], [7.566, 8.028, 17.689], [0.954, 5.575, 17.636], [0.583, 4.266, 21.383], [5.872, 0.217, 19.623], [2.5, 0.33, 19.756], [3.399, 7.856, 15.255], [0.483, 4.397, 19.264], [0.303, 2.443, 14.146], [2.332, 1.864, 23.39], [2.33, 4.305, 23.341], [9.272, 5.34, 19.762], [7.579, 4.016, 19.305], [9.325, 1.865, 23.39], [2.332, 7.116, 23.391], [4.23, 5.335, 17.842], [3.903, 2.738, 17.446], [3.845, 3.071, 15.493], [5.648, 4.191, 14.792], [5.83, 9.556, 23.338], [7.58, 1.547, 21.564], [4.08, 6.794, 21.571], [0.753, 0.976, 17.566], [9.328, 0.429, 21.864], [4.025, 3.991, 19.283], [5.829, 7.113, 23.39], [9.33, 7.115, 23.389], [4.086, 9.518, 21.378], [4.077, 4.267, 21.382], [2.33, 0.43, 21.863], [4.502, 6.658, 14.071], [7.441, 0.21, 17.533], [0.579, 1.542, 21.58], [4.045, 9.372, 19.322], [4.082, 8.263, 22.962], [9.07, 0.189, 19.507], [2.33, 9.556, 23.332], [7.58, 3.013, 22.959], [5.742, 1.385, 17.866], [5.734, 2.845, 19.315], [7.58, 4.271, 21.377], [5.835, 1.862, 23.387], [7.579, 8.264, 22.964], [9.328, 4.307, 23.334], [5.832, 0.427, 21.862], [2.372, 5.377, 19.755], [9.809, 7.901, 16.386], [5.997, 6.672, 17.953], [7.472, 9.45, 19.165], [6.222, 9.433, 15.344], [0.58, 3.015, 22.967], [7.422, 2.678, 17.452], [2.331, 5.677, 21.867], [9.325, 9.556, 23.335], [7.364, 5.132, 17.717], [3.638, 9.761, 14.955], [5.308, 0.385, 13.343], [7.918, 4.1, 15.819], [7.888, 8.039, 15.349], [-0.123, 0.643, 13.656], [5.219, 1.416, 15.683], [2.625, 8.086, 19.334], [9.48, 2.354, 15.834], [1.663, 6.946, 14.276], [2.113, 2.956, 19.14], [0.297, 6.575, 15.971], [2.358, 1.308, 18.265], [5.703, 8.161, 19.347], [7.842, 0.56, 12.687]]}, "run_times": ["melt and quench of 2 cells with the learned potential PET-MAD, 64 runs (157 atoms): 2,881 to 5,072 s each on 4 vCPUs (AMD EPYC, Intel Xeon).", "r²SCAN relaxation, 128 runs (157 atoms): 194 to 1,286 s each on 16 vCPUs (AMD EPYC, Intel Xeon).", "HSE06 single point, 4 runs (157 atoms): 409 to 692 s each on 16 vCPUs (AMD EPYC)."]}